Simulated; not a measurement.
{"formula": "Na2PuCdSb2", "space_group": "Pmc2_1", "property": "band gap", "method": {"name": "HSE06, without phonons or spin–orbit coupling", "program": "dft", "known_error": "In our tests HSE06 closed several narrow gaps, of up to 0.3 eV, and an optical one of 0.75 eV. A zero can also be false where the real crystal has a lower symmetry."}, "notes": ["The run keeps the crystal's symmetry, so it could miss a gap that needs orbitals or charges to order.", "The remaining notes are on the crystal's structure and ground state.", "A partly filled 5f shell has several states in r²SCAN, and a calculation can end in one that is up to 0.1 eV per atom above the lowest, with another gap and another ranking of the magnetic orders. In our tests, r²SCAN's volumes for metals with moments on plutonium ran from 6% too small to 10% too large.", "The ground state's moments on plutonium are the spins alone, without the orbital moments that spin–orbit coupling brings. The real moments on plutonium, and their order, may be quite different, and in many such metals they vanish.", "DFT can miss strong correlation in the 5f bands of plutonium, so the real states at the Fermi level may be quite different.", "r²SCAN+rVV10 can give a metal moments that are too large, or that the real one lacks, and can choose the wrong order."], "caution": "The crystal's structure or ground state is in some doubt; see the notes after the results.", "structure": {"cell": {"a": 4.684, "b": 9.2, "c": 7.646}, "sites": [["Na", "2a", 0, 0.1654, 0], ["Na", "2b", 0.5, 0.0756, 0.3162], ["Pu", "2a", 0, 0.4505, 0.3682], ["Cd", "2b", 0.5, 0.3149, 0.6999], ["Sb", "2a", 0, 0.1601, 0.5934], ["Sb", "2b", 0.5, 0.3733, 0.0857]], "relaxed_in": "r²SCAN+rVV10", "starting_structure": "a calculated one from the Alexandria database"}, "values": {"band_gap_eV": 0.0}, "ground_state": {"method": "r²SCAN+rVV10", "program": "dft", "energy_above_hull_meV_per_atom": 28, "band_gap_eV": 0.0, "band_gap_with_spin_orbit_eV": 0.0, "magnetic_order": "ferromagnetic", "kind_of_order_is_decided_in_this_method": false}, "notes_on_the_results": {"notes": ["It isn't counted as a half-metal in HSE06: the minority spin has a gap of 0.90 eV, but the Fermi level lies at or beyond its upper edge.", "The remaining notes are on the crystal's structure and ground state.", "The magnetic order is undecided, since the lowest states are too close to rank with confidence.", "Spin–orbit coupling takes the ground state's density of states at the Fermi level from 0.31 to 0.53 per eV per atom. So large a change may come from a sharp peak, and is then unreliable."]}, "run_times": {"this_property": ["HSE06 single point with band energies (12 atoms, 54 k-points, bands at 10 k-points, spin-polarised): 44 min on 16 vCPUs (AMD EPYC).", "HSE06 single point with band energies (12 atoms, 54 k-points, bands at 10 k-points, spin-polarised): 2.2 h on 32 vCPUs (Intel Xeon).", "PBEsol+U single point, 3 runs (12 atoms, 12 k-points, spin-polarised): 40 s to 5.5 min each on 4 vCPUs (Intel Xeon), summing to 7.6 min.", "PBEsol+U search for the lowest filling of the orbitals (12 atoms, 12 k-points, spin-polarised, light settings): 8.8 min on 4 vCPUs (Intel Xeon).", "Together these used 82 vCPU-hours."]}}